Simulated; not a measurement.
{"formula": "InAlP2", "space_group": "I-42d", "property": "point defect", "of": {"defect": "interstitial P"}, "method": {"name": "r²SCAN supercell at one k-point, searched from several starting structures in PBEsol, corrected for its size, and set against HSE06's band edges", "program": "VASP 6.6.1, with our DFT code for the band edges and the permittivity, and pydefect 0.10.1 for the correction", "known_error": "This sort of defect wasn't checked systematically, but donors' levels deeper than 0.1 eV were 0.4 eV from measured ones on average, and anion vacancies' 0.6 eV; formation energies were 0.5 eV off for Schottky and Frenkel pairs, nearly all in halides, and a like calculation of neutral oxygen vacancies was 0.8 eV off."}, "notes": ["Charges from +3 to −3 were calculated, in a supercell of 48 atoms whose images lie 10.6 Å apart. There, at one mean-value k-point, away from Γ, VASP relaxed 23 defect structures with PBEsol, and then, with r²SCAN, the best at each charge that the defect held. A relaxation stops, often at its first step in the second functional, once it is predicted to gain under 4 meV more in the first or 8 meV in the second, and that gain is counted. One that runs out of steps may have up to 50 meV left. The size correction (after Kumagai and Oba) uses a static permittivity of 10.9 to 11.1 by axis.", "The remaining notes are on the crystal's structure and ground state.", "The gap in r²SCAN is typically 20 to 30% too narrow, by our tests."], "caution": "Some of these results are doubtful; see the notes after them.", "structure": {"cell": {"a": 5.691, "c": 11.327}, "sites": [["In", "4a", 0, 0, 0], ["Al", "4b", 0, 0, 0.5], ["P", "8d", 0.2773, 0.25, 0.125]], "relaxed_in": "r²SCAN", "starting_structure": "a calculated one from the Alexandria database"}, "values": {"host_band_gap_eV": 2.36, "stable_charges": [3, 1, 0, -1], "further_charges_may_be_stable": true, "transition_levels": [{"charges": "+3/+1", "above_valence_band_eV": 0.12, "below_conduction_band_eV": 2.23}, {"charges": "+1/0", "above_valence_band_eV": 1.13, "below_conduction_band_eV": 1.22}, {"charges": "0/-1", "above_valence_band_eV": 1.46, "below_conduction_band_eV": 0.9}], "formation_energy_with_fermi_level_at_valence_band_top_eV": {"+3": 1.85, "+2": 1.97, "+1": 2.09, "0": 3.22, "-1": 4.68}, "formation_energy_with_fermi_level_in_mid_gap_eV": 3.22, "growth_for_these_energies": {"favours_the_defect": "most", "chemical_potentials_from_elements_at_0_K_eV": {"P": 0.0}, "in_equilibrium_with": ["elemental P"]}, "opposite_growth": {"chemical_potentials_from_elements_at_0_K_eV": {"P": -0.76}, "in_equilibrium_with": ["elemental In", "solid AlP from the Materials Project"], "adds_to_formation_energy_eV": 0.76}, "unpaired_electrons": {"+3": 0, "+1": 0, "0": 1, "-1": 0}, "capture_of_a_carrier": {"charge_before": 1, "captures": "electron", "zero_phonon_line_eV": 1.22, "relaxation_energy_eV": 0.8, "mean_phonon_energy_meV": 17, "huang_rhys_factor": 45.9, "classical_barrier_to_nonradiative_capture_eV": 0.06, "emission_peak_if_radiative_eV": null, "emission_width_at_300_K_eV": null}}, "ground_state": {"method": "r²SCAN", "program": "our DFT code", "energy_above_hull_meV_per_atom": 0, "magnetic_order": "none"}, "notes_on_the_results": {"notes": ["Aligned by the mean electrostatic potential, HSE06's valence-band top lies 0.28 eV below r²SCAN's, and its conduction-band bottom 0.07 eV above r²SCAN's, whose gap is 2.00 eV with the supercell's settings. Unless it is said below, a deep level stays put while those edges move, so its depth changes by that edge's shift.", "The level (+3/+1) takes more than one electron at once, but there the charge +2 lies 0.00 eV higher, so near that a negative U isn't shown.", "At a charge of −1, it has 1 P at 2.21 Å and 2 Al at 2.24 to 2.45 Å, and one P atom has moved 1.1 Å away from it. At a charge of 0, with one unpaired electron and 72% of the atoms' spin on two P, it has 1 P at 2.12 Å and 2 Al at 2.28 to 2.55 Å, and one P atom has moved 1.1 Å away from it. At a charge of +1, it has 2 P at 2.16 to 2.27 Å and 1 Al at 2.23 Å, and one Al atom has moved 0.8 Å away from it. At a charge of +3, it has 4 P at 2.31 to 2.41 Å.", "At a charge of +1 the defect can capture an electron from the conduction-band bottom, which frees 1.22 eV. The atoms then move, by 10.6 amu^½ Å in mass-weighted distance, and give 0.80 eV to phonons, so the emission peaks at 0.42 eV. Of that relaxation, 0.05 eV is the correction for the cell's size, mostly for the ions' polarisation beyond it. The motion and its forces are only those within the cell. By the forces that set off that motion, the phonons' mean energy is 17 meV, and so the Huang–Rhys factor is 46. That makes the band 0.28 eV wide at half its height in the cold, and 0.49 eV at 300 K. The two states' parabolas cross 0.06 eV up, which is the classical barrier to capture without light. Any error in HSE06's gap passes into these energies. Stiff modes rule the phonons' mean energy, so the Huang–Rhys factor is a lower bound. By these energies so much of what the capture frees goes to phonons that it would hardly give light, so its peak and width are only for information. In our tests in GaN, this method's emission peaks were 0.15 to 0.9 eV too low.", "That near the valence-band top, and at so high a charge, (+3/+1) may not lie in the gap at all, given the error of the correction for the cell's size. The search stops at a charge of +3, though the defect has more electrons to lose. So a level may be missing, and the formation energy too high where the Fermi level is low.", "With the Fermi level at the valence-band top, the formation energy is 8.73 eV at a charge of −2 and 11.32 eV at −3. By these runs those charges are never stable, and in a larger cell the defect may not keep them.", "The size correction reaches 1.9 eV, so the energy at a charge of +3 is less sure. The level (+3/+1) lies inside r²SCAN's own valence band, and would leave the gap if it moved with that edge to HSE06's. Each charge's spin was chosen in PBEsol, at a k-point that splits degenerate levels, so a higher one may be the true one. Only its likeliest places were calculated, so a lower one may have been missed. Only the nearest neighbours are listed, so longer bonds may be left out."]}, "run_times": {"this_property": ["Our DFT code, r²SCAN single point (8 atoms, 75 k-points): 5 s on 4 vCPUs (AMD EPYC).", "Our DFT code, HSE06 single point with band energies (8 atoms, 75 k-points, bands at 3 k-points): 38 s on 16 vCPUs (AMD EPYC).", "Our DFT code, r²SCAN single point with band energies (8 atoms, 5×5×5 k-mesh, bands at 4 k-points): 6 s on 4 vCPUs (AMD EPYC).", "Our DFT code, r²SCAN DFPT Γ-point phonons, permittivity and Born charges with their ground state (8 atoms, 75 k-points, 7×7×7 k-mesh for the density and further k-points of its own for the field's response): 26 s on 16 vCPUs (AMD EPYC).", "pydefect, finite-size charge corrections, 33 runs: 2 to 3 s each on 4 vCPUs (AMD EPYC), summing to 71 s.", "Its runs, timed or not, include those on the perfect crystal, and any on an element, but not those behind its hull of competing phases."]}}